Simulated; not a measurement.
{"formula": "Al2UO6", "space_group": "C2/m", "property": "orbital make-up of the electronic states", "method": {"name": "r²SCAN, with Löwdin's projections of the states", "program": "our DFT code", "known_error": "In our tests on 61 crystals, our DFT code and VASP agreed within 0.05 eV on a centre and 1 point on a share nine times in ten, but another choice of orbitals often changes a share by 10 to 60% of itself, and typically moves a centre by 0.1 eV, or by 0.3 for an early metal's d and 0.7 for a metal's p."}, "notes": ["Our DFT code projects the states on free atoms' orbitals, made orthogonal by Löwdin's method, and our own script averages over energy, so counts and shares are approximate.", "A shell's centre is the mean energy of the middle 80% of its filled states, over all its element's atoms, and its marks are the means around their 10% and 90% points. Its count includes its share of the bonds, so a formally empty shell has one too.", "What a shell has below the lowest energy that is counted, as in the 2s bands of N, O and F, is left out, so its count can be short.", "Energies are from the valence-band top, and states are counted down to −12 eV. A shell may have gaps between its marks, so its centre is a mean and needn't be a level. Weight in a distant band can pull a mark far out, and the centre too.", "In reality the 5f states of U are much changed by spin–orbit coupling and by correlation, which are left out, so their figures are only a rough guide.", "The shares of the highest filled and the lowest empty state are means over any states that are degenerate with them. Those within 0.3 eV can differ, since a flatter band nearby can outweigh that state.", "The rest of the states lies in shells that aren't named, such as most elements' outer s, or in no orbital, as between the atoms. Most metals' empty p shells aren't projected on, so their neighbours' counts and shares take in part of that weight.", "The d shell of U is wide enough to take in part of the neighbours' states, so its weight in the filled states can be too high.", "The remaining notes are on the crystal's structure and ground state.", "Where empty 5f levels set the gap, that in r²SCAN can be far narrower than a hybrid functional's, and we haven't tested it against measurement.", "With spin–orbit coupling a gap in r²SCAN is usually too narrow, so it needn't be nearer the real one than the gap without."], "values": {"filled_shells": {"Al 3p": {"electrons_per_atom": 0.6, "centre_eV": -3.7, "lower_mark_eV": -5.2, "upper_mark_eV": -1.4}, "U 6d": {"electrons_per_atom": 1.6, "centre_eV": -3.78, "lower_mark_eV": -5.4, "upper_mark_eV": -1.5}, "U 5f": {"electrons_per_atom": 2.4, "centre_eV": -2.05, "lower_mark_eV": -4.1, "upper_mark_eV": -0.6}, "O 2p": {"electrons_per_atom": 4.8, "centre_eV": -2.44, "lower_mark_eV": -5.1, "upper_mark_eV": -0.5}}, "shares_within_0.3_eV_of_the_valence_band_top_percent": {"O 2p": 90, "U 5f": 5, "U 6d": 1, "Al 3p": 1, "the rest": 4}, "shares_within_0.3_eV_of_the_conduction_band_bottom_percent": {"U 5f": 93, "O 2p": 6, "the rest": 1}, "shares_of_the_highest_filled_state_percent": {"O 2p": 93, "U 6d": 2, "U 5f": 1, "the rest": 4}, "shares_of_the_lowest_empty_state_percent": {"U 5f": 98, "O 2p": 1}}, "structure": {"cell": {"a": 9.474, "b": 3.616, "c": 6.402, "beta": 118.67}, "sites": [["Al", "4i", 0.1788, 0, 0.5957], ["U", "2a", 0, 0, 0], ["O", "4i", 0.024, 0, 0.7031], ["O", "4i", 0.2788, 0, 0.394], ["O", "4i", 0.3541, 0, 0.9119]], "relaxed_in": "r²SCAN", "starting_structure": "a calculated one from the Alexandria database"}, "ground_state": {"method": "r²SCAN", "program": "our DFT code", "energy_above_hull_meV_per_atom": 28, "magnetic_order": "none"}, "run_times": {"this_property": ["Our DFT code, r²SCAN single point with density of states (9 atoms, 8×8×8 k-mesh, 18×18×18 k-mesh for the density of states): 44 s on 16 vCPUs (Intel Xeon)."]}}